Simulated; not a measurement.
{"formula": "V5CoIr4", "space_group": "P4/mmm", "property": "plasma frequency and Fermi velocity", "method": {"name": "r²SCAN", "program": "The DFT code and BoltzTraP2 26.3.1", "known_error": "In our tests on 28 metals, its plasma frequencies missed the measured ones by 13% in the median and were mostly too high, most of all in the magnets Fe and FeSn, at 1.7 and 2.6 times the measured."}, "notes": ["BoltzTraP2 interpolated the bands from 390 irreducible k-points. The sums over the Fermi surface are at 300 K, without spin–orbit coupling. The plasma frequency is Drude's, unscreened. All electrons are taken to have one mean free path λ, which isn't calculated. Correlations that make electrons heavier are left out.", "These are the figures of the magnetic order that is given, and can change much with that order.", "The remaining notes are on the crystal's structure and ground state.", "r²SCAN puts the magnetic metals Cr, Fe and Co too low in energy beside many of their compounds, so one that has been made can seem unstable, most of all where that element is among its competing phases.", "r²SCAN can give a metal moments that are too large, or that the real one lacks, and can choose the wrong order."], "caution": "The crystal's structure or ground state is in some doubt; see the notes after the results.", "structure": {"cell": {"a": 2.768, "c": 17.467}, "sites": [["V", "1a", 0, 0, 0], ["V", "2g", 0, 0, 0.2066], ["V", "2g", 0, 0, 0.4107], ["Co", "1d", 0.5, 0.5, 0.5], ["Ir", "2h", 0.5, 0.5, 0.1017], ["Ir", "2h", 0.5, 0.5, 0.3123]], "relaxed_in": "r²SCAN", "starting_structure": "a calculated one from the Alexandria database"}, "values": {"plasma_frequency_eV": 5.06, "rms_fermi_velocity_1e5_m_per_s": 3.7, "resistivity_times_mean_free_path_1e-16_ohm_m2": 8.06, "lowest_plasma_frequency_eV": 2.69, "highest_plasma_frequency_eV": 5.89, "resistivity_times_mean_free_path_along_best_axis_1e-16_ohm_m2": 5.87, "resistivity_times_mean_free_path_along_worst_axis_1e-16_ohm_m2": 31.5, "spin_polarisation_of_current_percent": 3}, "ground_state": {"method": "r²SCAN", "program": "dft", "energy_above_hull_meV_per_atom": 79, "magnetic_order": "ferrimagnetic", "kind_of_order_is_decided_in_this_method": false}, "notes_on_the_results": {"notes": ["The plasma frequency is 5.89 eV in the ab plane and 2.69 along c, with a root mean square of 5.06.", "The resistivity times λ is 5.87 × 10⁻¹⁶ Ω m² in the ab plane and 31.5 along c, with a harmonic mean of 8.06.", "The mean plasma frequency is 3.63 eV for the majority spin and 3.52 eV for the minority spin, which add in squares. In these sums the two spins have 0.56 and 0.40 states per eV and atom, with root-mean-square velocities of 3.49 and 3.97 × 10⁵ m/s. With one relaxation time, the current's spin polarisation is 3%, in favour of the majority spin.", "The remaining notes are on the crystal's structure and ground state.", "The magnetic order is undecided, since the lowest states are too close to rank with confidence."]}, "run_times": {"this_property": ["r²SCAN single point with band energies, 5 runs (10 atoms, 676 k-points, spin-polarised): from 24 s (bands at 77 k-points) to 36 s (bands at 320 k-points) on 16 vCPUs, summing to 2.6 min.", "BoltzTraP2, band interpolation and Boltzmann transport, 3 runs (10 atoms, 30 bands): from 11 s (77 irreducible k-points) to 18 s (180 irreducible k-points) on 4 vCPUs (AMD EPYC), summing to 43 s.", "Together these used 44 vCPU-minutes."]}}